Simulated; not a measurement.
{"formula": "C18H15N3O4", "space_group": "P-1", "property": "relaxed structure and formation energy", "method": {"name": "r²SCAN+rVV10", "program": "dft", "known_error": "On molecular and organic crystals with hydrogen in our tests, none with a Hubbard U, it put 14 formation energies 0.1 eV per atom below their measured enthalpies, and made volumes 5% too small, on average. Its competing phases and elements may have used any of our builds. Put on one zero, their energies agreed within 0.13 meV per atom in nine of ten, but about one magnetic run in fifty ended in another state."}, "notes": ["The hull is built from a list of measured and predicted phases of these elements, in the same method. Most of those were relaxed by a learned potential and then loosely by DFT, which in a few left the potential's cell as it was.", "The formation energy leaves out zero-point energy, which matters with so much hydrogen.", "The cohesive energy is relative to free atoms, and not to free molecules.", "An organic compound can lie far above the hull and still keep, since its bonds change only over high barriers.", "The groups are judged by their atoms' distances, and leave out bonds to metals.", "A label such as C1 counts that element's sites, in the structure's order.", "The formation energy is relative to graphite, H₂ molecules, O₂ molecules and N₂ molecules.", "Our list of phases has no other structure of this formula, so none was compared.", "In a crystal of molecules, the gap in r²SCAN+rVV10 was typically 35 to 45% narrower than by G₀W₀ in our tests."], "structure": {"cell": {"a": 8.423, "b": 9.639, "c": 9.944, "alpha": 80.15, "beta": 68.23, "gamma": 81.57}, "sites": [["C", "2i", -0.0038, 0.2895, 0.3506], ["C", "2i", 0.1209, 0.6079, 0.7062], ["C", "2i", 0.1322, 0.614, 0.841], ["C", "2i", 0.1558, 0.0679, 0.3324], ["C", "2i", 0.1779, 0.6343, 0.2392], ["C", "2i", 0.1746, 0.092, 0.8437], ["C", "2i", 0.2196, 0.5045, 0.6199], ["C", "2i", 0.2382, 0.5114, 0.8925], ["C", "2i", 0.25, 0.5093, 0.0384], ["C", "2i", 0.23, 0.047, 0.961], ["C", "2i", 0.2367, 0.0203, 0.7222], ["C", "2i", 0.3303, 0.4068, 0.6697], ["C", "2i", 0.3363, 0.4071, 0.8079], ["C", "2i", 0.345, 0.9272, 0.9576], ["C", "2i", 0.3547, 0.901, 0.717], ["C", "2i", 0.4059, 0.8538, 0.8371], ["C", "2i", 0.4411, 0.2743, 0.4523], ["C", "2i", 0.422, 0.8269, 0.5885], ["H", "2i", 0.0583, 0.6965, 0.9058], ["H", "2i", 0.0828, 0.184, 0.8478], ["H", "2i", 0.1156, 0.0561, 0.4503], ["H", "2i", 0.106, 0.7335, 0.272], ["H", "2i", 0.1204, 0.5468, 0.3192], ["H", "2i", 0.1458, 0.9706, 0.2959], ["H", "2i", 0.2087, 0.5034, 0.5151], ["H", "2i", 0.1821, 0.1049, 0.0544], ["H", "2i", 0.1961, 0.0568, 0.6298], ["H", "2i", 0.2874, 0.0966, 0.2839], ["H", "2i", 0.3112, 0.635, 0.2281], ["H", "2i", 0.3454, 0.3187, 0.4053], ["H", "2i", 0.4157, 0.3268, 0.8499], ["H", "2i", 0.3875, 0.8906, 0.0492], ["H", "2i", 0.5076, 0.2412, 0.1627], ["O", "2i", 0.0426, 0.3093, 0.4475], ["O", "2i", 0.0438, 0.1745, 0.283], ["O", "2i", 0.1668, 0.624, 0.1003], ["O", "2i", 0.3259, 0.4147, 0.0948], ["N", "2i", 0.3491, 0.85, 0.4836], ["N", "2i", 0.4393, 0.3067, 0.5803], ["N", "2i", 0.4313, 0.7701, 0.3826]], "relaxed_in": "r²SCAN+rVV10", "before_relaxation": {"source": "a measured one from the Crystallography Open Database", "space_group": "P-1", "cell": {"a": 8.758, "b": 9.718, "c": 10.197, "alpha": 80.7, "beta": 69.5, "gamma": 79.47}, "sites": [["C", "2i", 0.0039, 0.2796, 0.3433], ["C", "2i", 0.1111, 0.6172, 0.7137], ["C", "2i", 0.1225, 0.6221, 0.845], ["C", "2i", 0.1654, 0.0555, 0.3247], ["C", "2i", 0.1731, 0.6392, 0.2352], ["C", "2i", 0.1888, 0.0776, 0.8347], ["C", "2i", 0.211, 0.5145, 0.6282], ["C", "2i", 0.2306, 0.5214, 0.8929], ["C", "2i", 0.2462, 0.5178, 0.035], ["C", "2i", 0.2472, 0.0333, 0.9442], ["C", "2i", 0.2494, 0.0075, 0.7142], ["C", "2i", 0.3221, 0.4177, 0.6753], ["C", "2i", 0.3302, 0.4182, 0.8087], ["C", "2i", 0.3649, 0.9175, 0.9373], ["C", "2i", 0.3697, 0.8908, 0.7063], ["C", "2i", 0.4251, 0.8464, 0.8191], ["C", "2i", 0.4305, 0.2821, 0.4635], ["C", "2i", 0.4341, 0.8154, 0.5799], ["H", "2i", 0.0569, 0.6938, 0.9017], ["H", "2i", 0.1061, 0.1569, 0.8407], ["H", "2i", 0.1075, 0.0216, 0.4187], ["H", "2i", 0.1075, 0.7227, 0.2712], ["H", "2i", 0.1353, 0.5598, 0.2983], ["H", "2i", 0.1976, 0.9808, 0.2669], ["H", "2i", 0.2027, 0.5112, 0.5383], ["H", "2i", 0.2065, 0.0827, 0.0255], ["H", "2i", 0.209, 0.0391, 0.6379], ["H", "2i", 0.2605, 0.0911, 0.3227], ["H", "2i", 0.2846, 0.6418, 0.2251], ["H", "2i", 0.3519, 0.3177, 0.4173], ["H", "2i", 0.4031, 0.3487, 0.8423], ["H", "2i", 0.4048, 0.8864, 0.014], ["H", "2i", 0.4943, 0.2342, 0.1845], ["O", "2i", 0.0428, 0.296, 0.4413], ["O", "2i", 0.0597, 0.167, 0.2729], ["O", "2i", 0.1608, 0.6288, 0.0999], ["O", "2i", 0.3228, 0.4242, 0.0857], ["N", "2i", 0.356, 0.8348, 0.4824], ["N", "2i", 0.4316, 0.3174, 0.5857], ["N", "2i", 0.4365, 0.7549, 0.3824]]}}, "values": {"formation_energy_eV_per_atom": -0.166, "energy_above_hull_meV_per_atom": 252, "cohesive_energy_eV_per_atom": 5.16, "band_gap_eV": 2.73, "gap_is_direct": true, "least_direct_gap_eV": 2.73, "density_g_per_cm3": 1.52, "volume_Å3_per_atom": 9.2, "magnetic_order": "none", "covalent_groups_of_non_metals_per_formula_unit": {"C18H15N3O4": 1}, "dimensions_of_bonding": 0, "is_polar": false, "nearest_neighbours_Å": {"C–H": 1.08, "C–O": 1.21, "N–N": 1.29, "C–N": 1.36, "C–C": 1.38}, "neighbours": {"C1 and C9": "2 O at 1.21 to 1.33 Å (124° apart) and 1 C at 1.49 Å", "C2, C8 and C15": "3 C at 1.39 to 1.49 Å", "C3, C6, C7, C10, C11, C13, C14 and C16": "1 H at 1.08 to 1.09 Å and 2 C at 1.39 to 1.40 Å (C–C–C 119 to 120°)", "C4 and C5": "3 H at 1.08 to 1.09 Å and 1 O at 1.44 Å", "C12 and C18": "2 C at 1.38 to 1.46 Å and 1 N at 1.37 to 1.41 Å", "C17": "1 H at 1.08 Å, 1 N at 1.36 Å and 1 C at 1.38 Å (N–C–C 105°)", "H1, H2, H3, H4, H5, H6, H7, H8, H9, H10, H11, H12, H13, H14 and H15": "1 C at 1.08 to 1.09 Å", "O1 and O4": "1 C at 1.21 to 1.22 Å", "O2 and O3": "2 C at 1.33 to 1.44 Å (116° apart)", "N1": "1 N at 1.29 Å and 1 C at 1.37 Å (N–N–C 110°)", "N2": "2 C at 1.36 and 1.41 Å and 1 N at 1.36 Å", "N3": "2 N at 1.29 and 1.36 Å (107° apart)"}, "lowest_mixture_of_other_formulas": [{"formula": "C", "share_of_atoms": 0.438}, {"formula": "NH3·H2O", "space_group": "Pbca", "share_of_atoms": 0.35, "formation_energy_eV_per_atom": -0.675}, {"formula": "(NH4)2CO3·H2O", "space_group": "Pnma", "share_of_atoms": 0.212, "formation_energy_eV_per_atom": -0.855, "structure_is_from": "OQMD"}], "energy_above_that_mixture_meV_per_atom": 252}, "measured": ["Measured at an unlisted temperature: a = 8.758 Å, b = 9.718 Å, c = 10.197 Å, α = 80.70°, β = 69.50° and γ = 79.47° (Acta Crystallographica E, 2006; COD 2209782). The relaxed volume is 7.4% smaller. In the measured cell, the relaxed fractional coordinates put every atom but H within 0.24 Å of its measured place, and every H within 0.53 Å. A measured place of H is often rough, above all where it was found with X-rays, which hardly see H and put it too near the atom that it is bonded to."], "notes_on_the_results": {"notes": ["DFT reaches this structure both by itself and after a learned potential has taken the relaxation's first steps. No distortion of lower symmetry was looked for, except any that an order of spins or orbitals brings, so the crystal may be unstable against one.", "Its volume ends 7% smaller than in the measured structure from which it began. The calculation leaves out thermal and zero-point expansion.", "The strongest bonds, judged by their lengths, form separate C₁₈H₁₅O₄N₃ groups, and the shortest contact between those is H–H at 2.13 Å. Between atoms other than H it is C–N at 3.01 Å.", "No moments survive from a start with parallel spins.", "The band gap is direct, at the zone-boundary point k = (0, 0.5, 0.5). The conduction bands are as low at the zone-boundary point k = (0, 0, 0.5), to within 0.01 eV. Here k is in the reciprocal axes of the conventional cell."]}, "run_times": {"relaxation_and_ground_state": ["The learned potential PET-MAD, first guess at the structure, which DFT may not use (80 atoms): 76 s on 4 vCPUs (AMD EPYC).", "r²SCAN+rVV10 single point, 2 runs (80 atoms, 12 k-points, spin-polarised): 22 to 34 s each on 16 vCPUs (Intel Xeon).", "r²SCAN+rVV10 relaxation, 4 runs (80 atoms): from 20 s (18 k-points, 2 steps) to 65 s (12 k-points, 19 steps) on 16 vCPUs, summing to 2.8 min.", "r²SCAN+rVV10 single point with band energies, 2 runs (80 atoms, 18 k-points): 24 s (bands at 15 k-points) and 31 s (bands at 68 k-points) on 16 vCPUs (Intel Xeon).", "Together these used 80 vCPU-minutes."]}}